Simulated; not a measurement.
{"formula": "Sr3Si4", "space_group": "P4_2/mnm", "property": "effective masses", "method": {"name": "r²SCAN without spin–orbit coupling or phonons, as the bare bands' conductivity masses, averaged over each edge's carriers at 300 K", "program": "The DFT code and BoltzTraP2 26.3.1"}, "notes": ["A carrier's mass is the harmonic mean over directions.", "The distance to the next band is the least at one k-point, among the states within 0.1 eV of the edge.", "Spin–orbit coupling splits a degenerate valence top, and can make the holes' density-of-states mass lighter."], "caution": "Some of these results are doubtful; see the notes after them.", "structure": {"cell": {"a": 8.186, "c": 11.334}, "sites": [["Sr", "4d", 0, 0.5, 0.25], ["Sr", "4e", 0, 0, 0.1692], ["Sr", "4f", 0.3356, 0.3356, 0], ["Si", "8i", 0.092, 0.7001, 0], ["Si", "8j", 0.1999, 0.1999, 0.3494]], "relaxed_in": "r²SCAN", "starting_structure": "a guess, made by putting other elements into another crystal's structure, and relaxing or resizing it with learned potentials"}, "values": {"electron_mass_mₑ": 0.74, "electron_masses_by_direction_mₑ": {"in the ab plane": 0.65, "along c": 1.0}, "electron_density_of_states_mass_mₑ": 0.89, "effective_density_of_conduction_states_at_300_K_per_cm3": 2.1e+19, "conduction_bottom_at": "Γ", "distance_to_the_next_conduction_band_eV": 0.38, "hole_mass_mₑ": 1.3, "hole_masses_by_direction_mₑ": {"in the ab plane": 1.5, "along c": 1.1}, "hole_density_of_states_mass_mₑ": 2.2, "effective_density_of_valence_states_at_300_K_per_cm3": 8.2e+19, "valence_top_at": "Z", "distance_to_the_next_valence_band_eV": 0.0}, "ground_state": {"method": "r²SCAN", "program": "dft", "energy_above_hull_meV_per_atom": 20, "magnetic_order": "none"}, "notes_on_the_results": {"notes": ["Two bands meet at the valence top, to within 5 meV.", "The gap of these bands, 0.16 eV, is well under HSE06's with spin–orbit coupling, 0.37, so their edges may be other states than the real ones, or have other shapes.", "The remaining notes are on the crystal's structure and ground state.", "Another structure of this formula, one from Alexandria in space group Immm, lies 6 meV per atom below the crystal.", "In r²SCAN, a gap as narrow as this crystal's is often half the real one, or less."], "on_the_method": {"known_error": "These bands' gap is far from HSE06's, which our tests don't cover, and a light band's mass can then be off by a factor of two or more."}}, "run_times": {"this_property": ["r²SCAN single point with band energies, 6 runs (28 atoms, 36 k-points): from 26 s (bands at 88 k-points) to 72 s (bands at 320 k-points) on 16 vCPUs, summing to 4.1 min.", "r²SCAN single point with band energies (28 atoms, 36 k-points, bands at 1 k-point): 39 s on 4 vCPUs (Intel Xeon).", "BoltzTraP2, band interpolation and Boltzmann transport (28 atoms, 8 bands, 567 irreducible k-points): 6 s on 4 vCPUs (Intel Xeon).", "Together these used 69 vCPU-minutes."]}}